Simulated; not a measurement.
{"material": "NiAl(110) on CaF₂(110) (fluorite structure)", "family": "metal films on oxides and halides", "design": {"metal": "NiAl(110)", "substrate": "CaF2(110)"}, "interface": "NiAl(110) on CaF₂(110) (fluorite structure)", "metal_structure": "caesium chloride", "model": "A clean film on a clean face, at 0 K. It is strained to a common cell with at least six of its atoms to a layer, and never to a smaller one or a multiple of that, even where the two lattices match, so it usually meets the face at many different sites. The work of adhesion is the work to part them, or twice the metal's surface energy if that is less. The contact angle follows from it by the Young–Dupré equation.", "method": "r²SCAN+rVV10 with PAW at 450 eV, in the DFT code. The learned potential PET-MAD searched for the face's reconstruction and the film's placing, and DFT relaxed the lowest that it found, with the ceramic's lower half held and the film's outer layers rigid. There is no dipole correction. Each material's crystal and surface energy, and an insulator's band edges, were calculated once beforehand, and aren't among this design's timed runs.", "check_against_measurements": {"summary": "The work of adhesion was compared with published wetting, mostly read at second hand (Harding 1970, Ogino 1973, Li 1992, Gladkikh 2015, and others). Nearly all is of liquid drops, whose works were divided by 0.78, the median ratio of the liquids' measured tensions to the calculated surface energies. On 46 pairs, changes were 0.73 J/m² off, against 0.84 for predicting none, but changes of substrate alone were no better than predicting none, and Fe, Co and Ni on silica came out about 1 J/m² too low. So the least change is supported only for a change of metal. A single contact angle, fitted to all pairs, does better, at 0.60. Pairs that reacted in the laboratory were left out, though some are allowed here, such as Ti on MgO. The angle was not scored, and the height and the barrier are unchecked. Three pairs that were found later, on Y₂O₃ and BaTiO₃, were missed by 0.4 to 0.6 J/m², and leave those figures nearly as they are. Only 16 of the listed crystals were compared, so the rest are unchecked, as are films of Sb, Bi and compounds.", "properties": {"work of adhesion": {"bar": "missed, with an error in a change of 0.73 J/m² where at most 0.45 was allowed, and 73% of signs right where 80% were needed", "least_change_taken_as_resolved": "0.8 J/m²"}}, "failed": {"a work of adhesion's change between two substrates": "an error in a change of 0.68 J/m², against a bar of 0.45 and 0.60 for predicting no change"}}, "known_limit": "The work to part is the strained film's, while the metal's surface energy is the unstrained one. The contact angle, the cap on the work of adhesion and any interface energy therefore mix the two, and may be biased where the strain changes the film's area by over 5%, as it does in this cell. The size of that bias wasn't calculated.", "warnings": ["The film is perfectly ordered, and none of its elements is let gather at a face. Its contact angle is only formal."], "work_of_adhesion_J_per_m2": 0.69, "work_to_part_J_per_m2": 0.69, "work_to_part_before_sides_relax_J_per_m2": 1.11, "work_to_part_by_PET_MAD_J_per_m2": 0.57, "given_back_as_sides_relax_J_per_m2": {"film": 0.17, "ceramic": 0.24}, "contact_angle_degrees": 131, "metal_surface_energy_J_per_m2": 2.0, "ceramic_surface_energy_mean_of_both_faces_J_per_m2": 0.86, "first_layer_above_highest_ceramic_atom_angstrom": 2.46, "first_layer_to_nearest_ceramic_atom": {"Al–F": {"least_angstrom": 1.84, "mean_angstrom": 3.03, "film_atoms": 6, "film_atoms_near_the_least": 2, "near_means_within_angstrom": 0.35}, "Al–Ca": {"least_angstrom": 3.31, "mean_angstrom": 3.51, "film_atoms": 6, "film_atoms_near_the_least": 4, "near_means_within_angstrom": 0.35}, "Ni–F": {"least_angstrom": 3.47, "mean_angstrom": 3.5, "film_atoms": 6, "film_atoms_near_the_least": 6, "near_means_within_angstrom": 0.35}, "Ni–Ca": {"least_angstrom": 3.19, "mean_angstrom": 3.79, "film_atoms": 6, "film_atoms_near_the_least": 1, "near_means_within_angstrom": 0.35}}, "in_the_top_angstrom_of_a_cell_of_the_bare_face": "2 F and 1 Ca", "area_angstrom2": 62.2, "film_principal_strains": [-0.0522, -0.0522], "angle_as_laid_between_film_shortest_in_plane_bond_and_face_shortest_repeat_degrees": 35.3, "k_mesh": [4, 3, 1], "electron_barrier_with_HSE06_edges_eV": 3.54, "ceramic_HSE06_gap_on_its_mesh_eV": 9.53, "barrier_range_over_the_middle_atoms_eV": 0.42, "barrier_definition": "The bulk's HSE06 conduction edge, lined up on the electrostatic potential at the slab's middle atoms, less the slab's r²SCAN+rVV10 Fermi level. The range is the span of those atoms' line-ups. That span is between single sites of a thin, relaxed slab, and isn't the mean's error. In 173 test designs the innermost atoms alone moved the mean by at most about 0.25 eV.", "bulk_HSE06_and_r2SCAN_edges_seconds_on_16_CPUs": 4, "crystals": ["NiAl is indexed in Pm-3m, with a = 2.857 Å, as DFT relaxed it. It started from the Crystallography Open Database's entry 9008802, which PET-MAD relaxed first."], "structure_relaxed_by_PET_MAD": {"cell_angstrom": [[3.83, 5.416, 0.0], [-7.66, 5.416, 0.0], [0.0, 0.0, 28.079]], "elements": ["F", "F", "F", "F", "F", "F", "Ca", "Ca", "Ca", "F", "F", "F", "F", "F", "F", "Ca", "Ca", "Ca", "F", "F", "F", "F", "F", "F", "Ca", "Ca", "Ca", "F", "F", "F", "F", "F", "F", "Ca", "Ca", "Ca", "F", "F", "F", "F", "F", "F", "Ca", "Ca", "Ca", "Al", "Al", "Al", "Al", "Al", "Al", "Ni", "Ni", "Ni", "Ni", "Ni", "Ni", "Al", "Al", "Al", "Al", "Al", "Al", "Ni", "Ni", "Ni", "Ni", "Ni", "Ni", "Al", "Al", "Al", "Al", "Al", "Al", "Ni", "Ni", "Ni", "Ni", "Ni", "Ni", "Al", "Al", "Al", "Al", "Al", "Al", "Ni", "Ni", "Ni", "Ni", "Ni", "Ni"], "positions_angstrom": [[-5.745, 4.127, 5.501], [1.915, 4.127, 5.501], [-1.915, 4.127, 5.501], [-1.915, 6.711, 5.5], [-5.745, 6.711, 5.5], [1.915, 6.711, 5.5], [-3.83, 5.419, 5.657], [-0.0, 0.002, 5.657], [-0.0, 5.419, 5.657], [-3.83, 6.778, 7.443], [-0.0, 1.362, 7.443], [-0.0, 6.778, 7.443], [-3.83, 9.474, 7.443], [-0.0, 4.058, 7.443], [-3.83, 4.058, 7.443], [-1.915, 8.126, 7.361], [1.915, 2.71, 7.361], [-1.915, 2.71, 7.361], [-5.745, 4.062, 9.341], [1.915, 4.062, 9.341], [-1.915, 4.062, 9.341], [-1.915, 6.77, 9.341], [-5.745, 6.77, 9.341], [-1.915, 1.354, 9.341], [-3.83, 5.416, 9.342], [0.0, 0.0, 9.342], [-0.0, 5.416, 9.342], [-3.72, 6.74, 11.348], [0.027, 1.374, 11.234], [-0.159, 6.765, 11.381], [-3.937, 9.506, 11.35], [0.158, 4.064, 11.379], [-3.856, 4.041, 11.234], [-1.948, 8.187, 11.225], [1.948, 2.644, 11.222], [-1.914, 2.709, 11.273], [-5.789, 4.08, 13.137], [1.968, 4.103, 13.811], [-1.914, 4.188, 13.052], [-1.962, 6.729, 13.803], [-5.697, 6.753, 13.128], [1.918, 6.643, 13.047], [-3.893, 5.298, 13.13], [0.067, 0.119, 13.133], [0.005, 5.414, 13.198], [-3.176, 10.352, 16.38], [-7.002, 13.078, 16.263], [-5.721, 9.424, 15.622], [-8.287, 16.685, 16.383], [-9.573, 12.208, 15.615], [-4.458, 13.967, 16.266], [-2.533, 12.658, 16.494], [-6.35, 15.388, 16.466], [-5.109, 11.657, 16.467], [-3.818, 8.103, 16.489], [-8.929, 14.382, 16.496], [-7.649, 10.816, 16.427], [-3.822, 12.165, 18.469], [-7.639, 14.869, 18.469], [-6.37, 11.251, 18.451], [-1.268, 13.076, 18.475], [-10.195, 13.956, 18.474], [-5.091, 15.783, 18.454], [-1.901, 10.808, 18.514], [-5.73, 13.517, 18.473], [-4.456, 9.902, 18.52], [-7.006, 17.13, 18.521], [-8.276, 12.61, 18.495], [-3.184, 14.424, 18.493], [-3.176, 10.356, 20.558], [-7.006, 13.064, 20.558], [-5.73, 9.453, 20.558], [-8.283, 16.674, 20.558], [-9.559, 12.161, 20.558], [-4.453, 13.966, 20.558], [-2.538, 12.612, 20.558], [-6.368, 15.32, 20.558], [-5.091, 11.71, 20.558], [-3.815, 8.099, 20.558], [-8.921, 14.418, 20.558], [-7.644, 10.807, 20.558], [-3.815, 12.161, 22.579], [-7.644, 14.869, 22.579], [-6.368, 11.258, 22.579], [-1.262, 13.064, 22.579], [-10.198, 13.966, 22.579], [-5.091, 15.772, 22.579], [-1.9, 10.807, 22.579], [-5.73, 13.515, 22.579], [-4.453, 9.904, 22.579], [-7.006, 17.126, 22.579], [-8.283, 12.612, 22.579], [-3.176, 14.418, 22.579]]}, "structure_relaxed_by_DFT": {"cell_angstrom": [[3.83, 5.416, 0.0], [-7.66, 5.416, 0.0], [0.0, 0.0, 28.079]], "elements": ["F", "F", "F", "F", "F", "F", "Ca", "Ca", "Ca", "F", "F", "F", "F", "F", "F", "Ca", "Ca", "Ca", "F", "F", "F", "F", "F", "F", "Ca", "Ca", "Ca", "F", "F", "F", "F", "F", "F", "Ca", "Ca", "Ca", "F", "F", "F", "F", "F", "F", "Ca", "Ca", "Ca", "Al", "Al", "Al", "Al", "Al", "Al", "Ni", "Ni", "Ni", "Ni", "Ni", "Ni", "Al", "Al", "Al", "Al", "Al", "Al", "Ni", "Ni", "Ni", "Ni", "Ni", "Ni", "Al", "Al", "Al", "Al", "Al", "Al", "Ni", "Ni", "Ni", "Ni", "Ni", "Ni", "Al", "Al", "Al", "Al", "Al", "Al", "Ni", "Ni", "Ni", "Ni", "Ni", "Ni"], "positions_angstrom": [[-5.745, 4.127, 5.501], [1.915, 4.127, 5.501], [-1.915, 4.127, 5.501], [-1.915, 6.711, 5.5], [-5.745, 6.711, 5.5], [1.915, 6.711, 5.5], [-3.83, 5.419, 5.657], [-0.0, 0.002, 5.657], [-0.0, 5.419, 5.657], [-3.83, 6.778, 7.443], [-0.0, 1.362, 7.443], [-0.0, 6.778, 7.443], [-3.83, 9.474, 7.443], [-0.0, 4.058, 7.443], [-3.83, 4.058, 7.443], [-1.915, 8.126, 7.361], [1.915, 2.71, 7.361], [-1.915, 2.71, 7.361], [-5.745, 4.062, 9.341], [1.915, 4.062, 9.341], [-1.915, 4.062, 9.341], [-1.915, 6.77, 9.341], [-5.745, 6.77, 9.341], [-1.915, 1.354, 9.341], [-3.83, 5.416, 9.342], [0.0, 0.0, 9.342], [0.0, 5.416, 9.342], [-3.72, 6.737, 11.312], [0.031, 1.381, 11.198], [-0.162, 6.758, 11.344], [-3.936, 9.507, 11.31], [0.162, 4.068, 11.342], [-3.86, 4.031, 11.197], [-1.947, 8.173, 11.247], [1.948, 2.656, 11.249], [-1.916, 2.705, 11.275], [-5.788, 4.093, 13.062], [1.96, 4.082, 13.772], [-1.914, 4.218, 12.958], [-1.948, 6.73, 13.781], [-5.7, 6.73, 13.058], [1.914, 6.603, 12.957], [-3.896, 5.3, 13.123], [0.068, 0.11, 13.122], [0.002, 5.409, 13.193], [-3.178, 10.354, 16.33], [-7.006, 13.077, 16.206], [-5.719, 9.421, 15.61], [-8.287, 16.687, 16.334], [-9.58, 12.209, 15.619], [-4.459, 13.965, 16.206], [-2.533, 12.657, 16.453], [-6.35, 15.383, 16.426], [-5.114, 11.658, 16.425], [-3.821, 8.106, 16.452], [-8.931, 14.386, 16.456], [-7.649, 10.813, 16.388], [-3.824, 12.166, 18.412], [-7.639, 14.873, 18.413], [-6.377, 11.258, 18.398], [-1.264, 13.073, 18.422], [-10.201, 13.966, 18.421], [-5.086, 15.781, 18.399], [-1.902, 10.811, 18.454], [-5.732, 13.52, 18.405], [-4.469, 9.906, 18.46], [-6.994, 17.134, 18.459], [-8.286, 12.614, 18.428], [-3.178, 14.426, 18.427], [-3.178, 10.359, 20.502], [-7.008, 13.067, 20.502], [-5.731, 9.456, 20.502], [-8.284, 16.678, 20.502], [-9.561, 12.164, 20.502], [-4.455, 13.97, 20.502], [-2.54, 12.616, 20.502], [-6.37, 15.324, 20.502], [-5.093, 11.713, 20.502], [-3.816, 8.102, 20.502], [-8.923, 14.421, 20.502], [-7.646, 10.81, 20.502], [-3.816, 12.164, 22.523], [-7.646, 14.872, 22.523], [-6.37, 11.262, 22.523], [-1.263, 13.067, 22.523], [-10.199, 13.97, 22.523], [-5.093, 15.775, 22.523], [-1.902, 10.81, 22.523], [-5.731, 13.518, 22.523], [-4.455, 9.907, 22.523], [-7.008, 17.129, 22.523], [-8.284, 12.616, 22.523], [-3.178, 14.421, 22.523]]}, "notes_on_the_results": {"warnings": ["The ceramic's top, from which the height is taken, is at its highest F, and 0.60 Å above the bare face's. Of the atoms in its outer 1 Å, 2 of 6 F have risen by 0.59 to 0.60 Å, 1 of 3 Ca has risen by 0.17 Å and 4 of 6 F have sunk by 0.12 to 0.22 Å. The rest have kept their heights within 0.1 Å."]}, "run_times": ["search of a film's placings with PET-MAD (93 atoms): 82 s on 16 vCPUs (AMD EPYC).", "r²SCAN+rVV10 relaxation of a slab, 5 runs (45 to 93 atoms): 36 to 251 s each on 16 vCPUs (AMD EPYC, Intel Xeon).", "r²SCAN+rVV10 levels of a slab (93 atoms): 115 s on 16 vCPUs (Intel Xeon)."]}